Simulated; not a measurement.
{"formula": "Fe2Ge", "space_group": "Pnma", "property": "plasma frequency and Fermi velocity", "method": {"name": "r²SCAN", "program": "The DFT code and BoltzTraP2 26.3.1", "known_error": "In our tests on 28 metals, its plasma frequencies missed the measured ones by 13% in the median and were mostly too high, most of all in the magnets Fe and FeSn, at 1.7 and 2.6 times the measured."}, "notes": ["BoltzTraP2 interpolated the bands from 4026 irreducible k-points. The sums over the Fermi surface are at 300 K, without spin–orbit coupling. The plasma frequency is Drude's, unscreened. All electrons are taken to have one mean free path λ, which isn't calculated. Correlations that make electrons heavier are left out.", "These are the figures of the magnetic order that is given, and can change much with that order.", "The remaining notes are on the crystal's structure and ground state.", "r²SCAN puts the magnetic metals Cr, Fe and Co too low in energy beside many of their compounds, so one that has been made can seem unstable, most of all where that element is among its competing phases.", "r²SCAN can give a metal moments that are too large, or that the real one lacks, and can choose the wrong order."], "caution": "The crystal's structure or ground state is in some doubt; see the notes after the results.", "structure": {"cell": {"a": 6.119, "b": 3.077, "c": 8.095}, "sites": [["Fe", "4c", 0.1064, 0.25, 0.2277], ["Fe", "4c", 0.1125, 0.25, 0.5911], ["Ge", "4c", 0.1749, 0.25, 0.9072]], "relaxed_in": "r²SCAN", "starting_structure": "a calculated one from the Alexandria database"}, "values": {"plasma_frequency_eV": 4.48, "rms_fermi_velocity_1e5_m_per_s": 3.91, "resistivity_times_mean_free_path_1e-16_ohm_m2": 12.2, "lowest_plasma_frequency_eV": 4.25, "highest_plasma_frequency_eV": 4.61, "resistivity_times_mean_free_path_along_best_axis_1e-16_ohm_m2": 11.4, "resistivity_times_mean_free_path_along_worst_axis_1e-16_ohm_m2": 13.2, "spin_polarisation_of_current_percent": 66}, "ground_state": {"method": "r²SCAN", "program": "dft", "energy_above_hull_meV_per_atom": 87, "magnetic_order": "ferromagnetic"}, "notes_on_the_results": {"notes": ["The plasma frequency is 4.61 eV along a, 4.56 along c and 4.25 along b, with a root mean square of 4.48.", "The resistivity times λ is 11.4 × 10⁻¹⁶ Ω m² along a, 12.3 along b and 13.2 along c, with a harmonic mean of 12.2.", "The mean plasma frequency is 4.07 eV for the majority spin and 1.86 eV for the minority spin, which add in squares. In these sums the two spins have 0.20 and 0.44 states per eV and atom, with root-mean-square velocities of 6.31 and 1.96 × 10⁵ m/s. With one relaxation time, the current's spin polarisation is 66%, in favour of the majority spin.", "The remaining notes are on the crystal's structure and ground state.", "The crystal's relaxation moved far from the starting structure."]}, "run_times": {"this_property": ["r²SCAN single point with band energies, 22 runs (12 atoms, 528 k-points, spin-polarised): from 19 s (bands at 390 k-points) to 97 s (bands at 402 k-points) on 16 vCPUs, summing to 14 min.", "BoltzTraP2, band interpolation and Boltzmann transport, 4 runs (12 atoms): from 18 s (16 bands, 105 irreducible k-points) to 31 s (18 bands, 1,560 irreducible k-points) on 4 vCPUs (AMD EPYC), summing to 93 s.", "BoltzTraP2, band interpolation and Boltzmann transport (12 atoms, 18 bands, 4,026 irreducible k-points): 68 s on 32 vCPUs (AMD EPYC).", "Together these used 4.4 vCPU-hours."]}}